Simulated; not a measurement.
{"formula": "Cu2MgSiS4", "space_group": "Pmn2_1", "property": "point defect", "of": {"defect": "Li on Mg's site"}, "method": {"name": "r²SCAN supercell at one k-point, searched from several starting structures in PBEsol, corrected for its size, and set against HSE06's band edges", "program": "VASP 6.6.1, with our DFT code for the band edges and the permittivity, and pydefect 0.10.1 for the correction", "known_error": "Twenty-four acceptors' levels were 0.26 eV from measured ones on average, and mostly too deep; formation energies were 0.5 eV off for Schottky and Frenkel pairs, nearly all in halides, and a like calculation of neutral oxygen vacancies was 0.8 eV off."}, "notes": ["Charges from +1 to −1 were calculated, in a supercell of 64 atoms whose images lie 11.7 Å apart. There, at one mean-value k-point, away from Γ, VASP relaxed six defect structures with PBEsol, and then, with r²SCAN, the best at each charge that the defect held. A relaxation stops, often at its first step in the second functional, once it is predicted to gain under 4 meV more in the first or 8 meV in the second, and that gain is counted. One that runs out of steps may have up to 50 meV left. The size correction (after Kumagai and Oba) uses a static permittivity of 7.8 to 8.3 by axis.", "The remaining notes are on the crystal's structure and ground state.", "r²SCAN puts Cu's and Ag's filled d levels too high, so such a compound's gap is typically 0.6 to 1.1 eV too narrow, and can close."], "caution": "Some of these results are doubtful; see the notes after them.", "values": {"host_band_gap_eV": 3.06, "stable_charges": [0, -1], "transition_levels": [{"charges": "0/-1", "above_valence_band_eV": 0.21, "below_conduction_band_eV": 2.85, "kind": "shallow acceptor"}], "formation_energy_with_fermi_level_at_valence_band_top_eV": {"0": 0.83, "-1": 1.04}, "formation_energy_with_fermi_level_in_mid_gap_eV": -0.49, "growth_for_these_energies": {"favours_the_defect": "most", "chemical_potentials_from_elements_at_0_K_eV": {"Li": -1.97, "Mg": -2.5}, "in_equilibrium_with": ["solid Cu₃SiS₄ from Alexandria", "solid Li₂MgSiS₄ from Alexandria"]}}, "structure": {"cell": {"a": 7.543, "b": 6.406, "c": 6.17}, "sites": [["Cu", "4b", 0.2479, 0.1766, 0], ["Mg", "2a", 0, 0.3439, 0.4897], ["Si", "2a", 0, 0.678, 0.9919], ["S", "2a", 0, 0.3587, 0.889], ["S", "2a", 0, 0.6953, 0.3389], ["S", "4b", 0.2284, 0.8379, 0.8691]], "relaxed_in": "r²SCAN", "starting_structure": "a measured one from the Crystallography Open Database"}, "ground_state": {"method": "r²SCAN", "program": "our DFT code", "energy_above_hull_meV_per_atom": 2, "magnetic_order": "none"}, "notes_on_the_results": {"notes": ["Aligned by the mean electrostatic potential, HSE06's valence-band top lies 0.77 eV below r²SCAN's, and its conduction-band bottom 0.07 eV above r²SCAN's, whose gap is 2.22 eV with the supercell's settings. Unless it is said below, a deep level stays put while those edges move, so its depth changes by that edge's shift.", "The level (0/−1) is shallow: no deeper state of its hole was found by a search that began in PBEsol, and a hydrogen-like model with a calculated band mass of 0.98 free-electron masses binds it by roughly 0.21 eV.", "At a charge of −1, it has 4 S at 2.40 to 2.44 Å, where Mg had 4 S at 2.44 to 2.47 Å.", "These energies put the crystal 2 meV per atom above its competing phases of other formulas, which is within the functional's error, so it is taken as level with them, which narrows the chemical potentials' range or fixes them.", "With the Fermi level less than 2.03 eV below the conduction-band bottom its energy is below zero, so it would form until it had pushed the Fermi level back.", "Only the nearest neighbours are listed, so longer bonds may be left out. HSE06 often makes so wide a gap too narrow, by a few tenths of an eV or, in the widest, by over 2 eV, so levels may lie further from one edge or both than is given, and one just inside the true gap may be missed. The edges' error also passes into the formation energies of charged states, and of those with a shallow or localised carrier."]}, "run_times": {"this_property": ["Our DFT code, r²SCAN single point (16 atoms, 36 k-points): 9 s on 4 vCPUs (AMD EPYC).", "Our DFT code, HSE06 single point with band energies (16 atoms, 36 k-points, bands at 3 k-points): 84 s on 16 vCPUs (AMD EPYC).", "Our DFT code, r²SCAN single point with band energies (16 atoms, 64 k-points, bands at 4 k-points): 11 s on 4 vCPUs (AMD EPYC).", "Our DFT code, r²SCAN DFPT Γ-point phonons, permittivity and Born charges with their ground state (16 atoms, 54 k-points, further k-points of its own for the field's response): 63 s on 16 vCPUs (AMD EPYC).", "pydefect, finite-size charge corrections, 5 runs: 2 to 3 s each on 4 vCPUs (AMD EPYC), summing to 11 s.", "Its runs, timed or not, include those on the perfect crystal, and any on an element, but not those behind its hull of competing phases."]}}